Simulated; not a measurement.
{"formula": "BaSr2F6", "space_group": "I4/mmm", "property": "point defect", "of": {"defect": "Li on Sr's site"}, "method": {"name": "HSE06 supercell at one k-point, with the atoms held where r²SCAN left them after a search in PBEsol, and corrected for its size", "program": "VASP 6.6.1, with our DFT code for the band gap and the permittivities, and pydefect 0.10.1 for the correction", "known_error": "Only two deep acceptors' levels were checked, which were 0.06 and 0.13 eV deeper than measured; it binds localised holes less deeply than our study in r²SCAN, by up to 2 eV in the widest gaps."}, "notes": ["Only the nearest neighbours are listed, so longer bonds may be left out.", "The remaining notes are on the crystal's structure and ground state.", "The gap of a halide in r²SCAN is typically 25 to 35% too narrow, by our tests."], "caution": "Some of these results are doubtful; see the notes after them.", "values": {"host_band_gap_eV": 8.66, "stable_charges": [0, -1], "further_charges_may_be_stable": true, "transition_levels": [{"charges": "0/-1", "above_valence_band_eV": 1.38, "below_conduction_band_eV": 7.28}]}, "structure": {"cell": {"a": 4.177, "c": 17.895}, "sites": [["Ba", "2a", 0, 0, 0], ["Sr", "4e", 0, 0, 0.3295], ["F", "4d", 0, 0.5, 0.25], ["F", "8g", 0, 0.5, 0.0904]], "relaxed_in": "r²SCAN", "starting_structure": "a calculated one from the Alexandria database"}, "ground_state": {"method": "r²SCAN", "program": "our DFT code", "energy_above_hull_meV_per_atom": 14, "magnetic_order": "none"}, "notes_on_the_results": {"notes": ["Charges from +3 to −1 were calculated, in a supercell of 81 atoms whose images lie 12.5 Å apart. There, at one mean-value k-point, away from Γ, VASP relaxed 18 defect structures with PBEsol, and then, with r²SCAN, the best at each charge that the defect held. A relaxation stops, often at its first step in the second functional, once it is predicted to gain under 4 meV more in the first or 8 meV in the second, and that gain is counted. One that runs out of steps may have up to 50 meV left. The size correction (after Kumagai and Oba) uses a static permittivity of 7.1.", "VASP then ran HSE06 on two of the defect's structures and on the perfect cell, with the atoms held. Those are the states that were stable in r²SCAN or might become so, and the hybrid hasn't tested any other charge. The valence-band top is the perfect cell's highest level, moved by r²SCAN's step from its k-point to the true top, and the gap of 8.7 eV is HSE06's by our DFT code.", "As the Fermi level rises through the gap, the defect's charge goes from 0 to −1. (0/−1) lies 1.38 eV above the valence-band top and 7.28 eV below the conduction-band bottom. No positive state was found to be stable in the gap (but no starting structure put a second hole into the first one's distortion).", "Counting from the valence-band top, the study from r²SCAN's energies, in the same gap, has (0/−1) at 2.75 eV. That study's energy at a charge of 0 isn't plain r²SCAN's, whose self-interaction tends to spread a carrier. The trapped hole's energy is taken from its orbital, as calculated in the same structure without that carrier.", "At a charge of −1, it has 4 F at 2.01 to 2.05 Å, where Sr had 8 F at 2.53 Å (of which 4 F are now 3.52 to 3.61 Å away), and lies 1.1 Å off the site. At a charge of 0, with one unpaired electron and 98% of the atoms' spin on two F, it has 5 F at 2.04 to 2.70 Å, where Sr had 8 F at 2.53 Å (of which 3 F are now 3.15 to 3.53 Å away), and lies 0.9 Å off the site.", "With self-interaction taken out, the study in r²SCAN traps a hole 2.75 eV from the valence-band top, at a charge of 0. Methods can differ by half an eV or more on such a carrier, even on one structure.", "HSE06 often makes so wide a gap too narrow, by a few tenths of an eV or, in the widest, by over 2 eV, so levels may lie further from one edge or both than is given, and one just inside the true gap may be missed."]}, "run_times": {"this_property": ["Our DFT code, r²SCAN single point (9 atoms, 64 k-points): 6 s on 4 vCPUs (AMD EPYC).", "Our DFT code, HSE06 single point with band energies (9 atoms, 75 k-points, bands at 4 k-points): 39 s on 16 vCPUs (AMD EPYC).", "Our DFT code, r²SCAN single point with band energies (9 atoms, 147 k-points, bands at 4 k-points): 7 s on 4 vCPUs (AMD EPYC).", "Our DFT code, r²SCAN DFPT Γ-point phonons, permittivity and Born charges with their ground state (9 atoms, 64 k-points, further k-points of its own for the field's response): 15 s on 16 vCPUs (AMD EPYC).", "pydefect, finite-size charge corrections, 27 runs: 2 to 4 s each on 4 vCPUs, summing to 60 s.", "Its runs, timed or not, include those on the perfect crystal, and the semilocal search for the defect's structures."]}}